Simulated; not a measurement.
{"formula": "Sm3NiAlS7", "space_group": "P6_3", "property": "magnetic ground state among collinear orders", "method": {"name": "r²SCAN", "program": "our DFT code", "known_error": "On insulators without a U in our tests, it told rightly whether a magnet has a net moment or is an antiferromagnet in 124 of 135, missed measured ordered moments by 0.4 μB on average, and gave an order to 9 of 22 that really have none. Its competing phases and elements may have used one too. Put on one zero, their energies agreed within 0.13 meV per atom in nine of ten, but about one magnetic run in fifty ended in another state."}, "notes": ["The moments are spins alone, and a site's is that within a sphere whose radius is about 0.4 of its atom's shortest bond.", "Sm is calculated as trivalent, with its 4f electrons held in the core, so their moment and levels are left out. Its PAW file is pslibrary's, regenerated with an added f projector that was set by agreement with VASP.", "Sm's empty 4f level may really lie below the conduction band, and narrow the gap."], "caution": "Some of these results are doubtful; see the notes after them.", "structure": {"cell": {"a": 9.74, "c": 6.185}, "sites": [["Sm", "6c", 0.1554, 0.3763, 0], ["Ni", "2a", 0, 0, 0.3268], ["Al", "2b", "1/3", "2/3", 0.4242], ["S", "2b", "1/3", "2/3", 0.784], ["S", "6c", 0.0976, 0.2287, 0.5879], ["S", "6c", 0.0922, 0.5691, 0.276]], "relaxed_in": "r²SCAN", "starting_structure": "a calculated one from the Materials Project"}, "values": {"magnetic_order_without_4f_moments": "antiferromagnetic", "kind_of_order_is_decided_in_this_method": true, "net_moment_without_4f_moments_μB_per_formula_unit": 0.0, "site_moments_without_4f_moments_μB": {"Ni": [1.38, -1.38]}, "list_of_orders": [{"order": "the ground state's order (spins opposed in all of the Ni–Ni pairs at 3.10 Å and none at 9.73 Å)", "energy_meV_per_magnetic_atom": -26}, {"order": "spins opposed in all of the Ni–Ni pairs at 3.10 Å and 2/3 at 9.73 Å", "energy_meV_per_magnetic_atom": -26}, {"order": "spins opposed in half of the Ni–Ni pairs at 3.10 Å and none at 9.73 Å", "energy_meV_per_magnetic_atom": -13.3}, {"order": "spins opposed in half of the Ni–Ni pairs at 3.10 Å and 2/3 at 9.73 Å", "energy_meV_per_magnetic_atom": -13.2}, {"order": "parallel spins", "energy_meV_per_magnetic_atom": 0}]}, "ground_state": {"method": "r²SCAN", "program": "our DFT code", "energy_above_hull_meV_per_atom": 0}, "notes_on_the_results": {"notes": ["By their coarse meshes of k-points, the list's energies can be several meV off.", "Spins are opposed in all of the Ni–Ni pairs at 3.09 Å. The spins form alternating (001) layers, 3.1 Å apart.", "This is the lowest state found from seven collinear starts. The list's distances and energies, per Ni, are from rougher runs with fewer k-points, on the structure relaxed from parallel spins. With the two compared states relaxed and with the full k-points, this state lies 27 meV per Ni below parallel spins. The list leaves out further states, from −1.3 up.", "Without a U, the gap in r²SCAN of a compound with moments on an open d shell can be several times too narrow."]}}